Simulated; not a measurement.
{"formula": "NbVAl", "space_group": "Imma", "property": "electric field gradients and quadrupole couplings", "method": {"name": "r²SCAN", "program": "dft", "known_error": "In our tests on 74 crystals, none a known magnet or with a U, 83 quadrupole couplings lay typically 10% from the measured ones, but small ones can be far off, and in four salts with nearly degenerate d orbitals Fe's Mössbauer splittings were mostly 1.6 to 3 times too large."}, "notes": ["The gradients are for atoms at rest. Vzz is the tensor's principal value of largest size. A coupling is the size of eQVzz/h, for the isotope's tabulated quadrupole moment Q (Stone, IAEA, INDC(NDS)-0833, 2021).", "The gradients are those of the magnetic state, whose order, uneven filling of the orbitals or slight distortion can give a site a gradient or an asymmetry that the structure's symmetry forbids. Where it makes a site's atoms differ, the largest is given. An NQR line leaves out the hyperfine field of that order, which would split it."], "caution": "Some of these results are doubtful; see the notes after them.", "structure": {"cell": {"a": 4.91, "b": 5.168, "c": 7.401}, "sites": [["Nb", "4e", 0, 0.25, 0.6307], ["V", "4c", 0.25, 0.25, 0.25], ["Al", "4a", 0, 0, 0]], "relaxed_in": "r²SCAN", "starting_structure": "a calculated one from the Alexandria database"}, "values": {"sites": {"Nb": {"Vzz_1e21_V_per_m2": -1.97, "asymmetry": 0.23, "isotope": "93Nb", "quadrupole_coupling_size_MHz": 15.2, "highest_NQR_line_MHz": 2.52}, "V": {"Vzz_1e21_V_per_m2": 2.85, "asymmetry": 0.47, "isotope": "51V", "quadrupole_coupling_size_MHz": 3.58, "highest_NQR_line_MHz": 0.751}, "Al": {"Vzz_1e21_V_per_m2": -2.54, "asymmetry": 0.98, "isotope": "27Al", "quadrupole_coupling_size_MHz": 9.0, "highest_NQR_line_MHz": 2.39}}}, "ground_state": {"method": "r²SCAN", "program": "dft", "energy_above_hull_meV_per_atom": 107, "magnetic_order": "antiferromagnetic"}, "notes_on_the_results": {"notes": ["By Löwdin's projections, Al's p orbital along the axis of Vzz holds 0.92 electrons, and the two across it 0.83 each on average. These counts move charge from anions to cations, so they compare only between sites with like neighbours, and to about 0.03 electron. In our tests an imbalance of under 0.2 electron followed the gradient poorly.", "At Nb and V, a coarser mesh of k-points may change the gradient by up to a quarter, or by 0.04 × 10²¹ V/m² where it is small.", "Where the asymmetry is near 1, Vzz's sign and axis say little.", "The remaining notes are on the crystal's structure and ground state.", "Only some starts reach its moments, and DFT often gives such a metal moments that the real one lacks, so this one's may not be real."]}, "run_times": {"this_property": ["r²SCAN single point with electric field gradients, 2 runs (12 atoms, spin-polarised): 24 s (480 k-points) and 37 s (972 k-points) on 16 vCPUs (AMD EPYC).", "r²SCAN single point (12 atoms, 500 k-points, spin-polarised): 29 s on 16 vCPUs (AMD EPYC).", "Together these used 24 vCPU-minutes."]}}